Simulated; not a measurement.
{"formula": "SrNi2As2", "space_group": "I4/mmm", "property": "thermal expansion", "method": {"name": "the quasi-harmonic approximation to first order (Grüneisen's relation), by finite displacements in r²SCAN", "program": "The DFT code for the forces and stresses, with our own scripts for the phonons and their sums", "known_error": "In our test of r²SCAN on 24 metals, mostly elements, which left out unsettled results, the mean coefficient near 300 K was typically 10% from the measured one, and nine in ten were within 27%."}, "notes": ["Wavevectors q are in the reciprocal axes of the conventional cell."], "caution": "Some of these results are doubtful; see the notes after them.", "values": {"mean_linear_expansion_at_300_K_1e-6_per_K": null}, "structure": {"cell": {"a": 4.082, "c": 10.959}, "sites": [["Sr", "2a", 0, 0, 0], ["Ni", "4d", 0, 0.5, 0.25], ["As", "4e", 0, 0, 0.3543]], "relaxed_in": "r²SCAN", "starting_structure": "a calculated one from the Materials Project"}, "ground_state": {"method": "r²SCAN", "program": "dft", "energy_above_hull_meV_per_atom": 0, "magnetic_order": "none"}, "notes_on_the_results": {"notes": ["The expansion isn't settled, since in the learned potentials PET-OMAD, PET-MAD and PET-OMat, which relax the structure in place of DFT, the crystal has imaginary modes of 30i, 19i and 29i cm⁻¹ at rest or under a slight strain, and in DFT a frozen phonon at q = (1/4, 0, 1/4) that moves Ni and As the furthest lowers its energy by only 0.3 meV per atom with nothing relaxed. With little or no gap, the k-points can feign a fall of several meV per atom, and we trust one only from 10, so whether the crystal is unstable isn't known. Also, its modes vary too much over the zone: a set of wavevectors and a finer one give mean linear coefficients of 10.7 and −42.8 × 10⁻⁶/K, and differ by up to 4722.6 along an axis. Also, at the wavevectors that were sampled some modes change so steeply with strain that by 300 K the terms which this first-order theory leaves out are large. The mode most at fault lies at 9 cm⁻¹, with 57% of its kinetic energy on Ni, and has a Grüneisen parameter of −14.6. Taken at face value it gives a mean linear coefficient of −42.8 × 10⁻⁶/K. The numbers that follow may be far off, and aren't counted as results. The phonons are frozen waves at 3 special wavevectors, in supercells of up to 20 atoms, with the crystal pulled and pushed by up to 0.8%. As a check, another set that samples the zone more coarsely (3 special wavevectors, in supercells of up to 20 atoms) gives a mean coefficient of 10.7 × 10⁻⁶/K and a mean Grüneisen parameter of 0.88, both at 300 K. Along an axis the two sets' coefficients differ by up to 4722.6 × 10⁻⁶/K. Both sets were chosen from the lattice alone, since none of the learned potentials could guide the choice.", "At 300 K the mean linear coefficient is −42.8 × 10⁻⁶/K: 2341 across c and −4810 along c. The mean coefficient is −43.5 at 200 K. By 400 K its length along an axis has changed by over 1.7%, beyond which this first-order theory isn't trusted. At face value, and if the crystal stays solid, it gives −42.5 at 400 K, −42.4 at 500 K, −42.2 at 700 K, −41.9 at 1000 K, −41.7 at 1300 K and an average of −42.3 from 300 to 1000 K, which isn't counted as a result. The modes and the stiffness are kept as at 0 K, so above 300 K a real crystal's coefficient usually rises further than these do. At 100 K these wavevectors give −46.1, which may be far off, since they stand poorly for the lowest modes.", "At 300 K the coefficient is the mean Grüneisen parameter, −3.48, times the heat capacity, 2.20 J/(K cm³), over three times the bulk modulus, 59.6 GPa by Reuss's bound, all at the volume that zero-point motion gives at 0 K. The first two multiply to the thermal pressure coefficient, by which the pressure rises at fixed volume: −7.66 MPa/K. The full quasi-harmonic approximation, which lets the crystal soften as it swells, runs away by 300 K. Here the full approximation takes each frequency as a straight line in the strain. In our test on seven cubic crystals, a fifth to a third of its rise over the first-order value came from that simplification.", "The lowest third of the modes, at 65 cm⁻¹ on average and with 43% of their kinetic energy on Ni, have a Grüneisen parameter of −12.46, and add −52.1 × 10⁻⁶/K to the mean coefficient. For the middle third (142 cm⁻¹, 44% on Sr) those are 1.60 and 6.5, and for the highest (222 cm⁻¹, 55% on As) 0.67 and 2.6. In the coarser set of wavevectors the parameters differ from these by up to 12.99, and the frequencies by up to 4%. The electrons add 0.2 × 10⁻⁶/K to the mean coefficient.", "Modes with a negative Grüneisen parameter, which stiffen as the crystal swells, take 57.2 × 10⁻⁶/K from the mean coefficient, which is more than the rest adds. They lie at 1 cm⁻¹ on average, with 57% of their kinetic energy on Ni.", "If the cell were held, the thermal pressure would grow by 187.23 across c and −47.75 along c, in MPa/K. The compliances that turn that into strain, at the volume of 0 K, are S₁₁ + S₁₂ = 10.3, S₁₃ = −8.82 and S₃₃ = 31.6 per TPa.", "Zero-point motion changes the static crystal's volume by +0.39%, and warming to 300 K by a further −4.07%, which makes 17.58 Å³ per atom. The bulk modulus, 61.0 GPa in the static crystal, changes far more steeply with that than a crystal's usually does. So it isn't given when warm, and the coefficients, which are divided by it, are less sure. The heat capacity at 300 K is 24.2 J/(K·mol of atoms) at constant volume, and 27.5 at constant pressure. Of each, 0.4 is the electrons'.", "The calculated modes' frequencies follow, in cm⁻¹ at the volume of 0 K, with each one's Grüneisen parameter under an even pressure in brackets. At q = (1/4, 0, 1/4), which stands for 25.0% of the zone: 0 (−267), 40 (2.00), 46 (1.05), 66 (0.59), 87 (1.30), 109 (2.28), 110 (3.14), 118 (2.57), 154 (0.64), 183 (0.74), 210 (0.44), 229 (0.58), 230 (0.81), 230 (0.76), 235 (0.56). At q = (1/4, 0, 3/4), which stands for 25.0% of the zone: 27 (−0.17), 43 (−3.59), 53 (2.72), 70 (0.80), 76 (1.23), 102 (3.18), 112 (2.72), 126 (2.41), 156 (0.71), 181 (0.80), 212 (0.37), 228 (0.52), 231 (0.74), 232 (0.74), 234 (0.55). At q = (1/2, 1/4, 1/4), which stands for 50.0% of the zone: 62 (−0.22), 65 (0.99), 79 (1.84), 82 (1.70), 106 (2.96), 111 (2.39), 132 (2.02), 148 (0.66), 148 (0.69), 203 (0.61), 204 (0.53), 213 (0.74), 214 (0.72), 225 (0.85), 227 (0.83).", "In DFT the crystal has no imaginary mode at the wavevectors that were calculated for these numbers, at the volume that it has at rest. The electrons are smeared by 0.25 eV, which can hide an instability that comes from states near the Fermi level. If it has a very soft mode after all, so few wavevectors miss what that adds. In a metal the axes are much less sure than their mean. Left out are defects, melting and other changes of phase, and any anharmonicity beyond the modes' shift with strain.", "In its harmonic spectrum, by frozen waves, a mode at Γ or on the zone's boundary is too soft, beside the calculation's noise, to be sure of its frequency or that it's real."]}, "run_times": {"this_property": ["The learned potential PET-OMAD, relaxation, and quasi-harmonic phonons in supercells (5-atom unit cell): 65 s on 4 vCPUs (AMD EPYC).", "The learned potential PET-MAD, relaxation, and quasi-harmonic phonons in supercells (5-atom unit cell): 87 s on 4 vCPUs (AMD EPYC).", "The learned potential PET-OMat, relaxation, and quasi-harmonic phonons in supercells (5-atom unit cell): 64 s on 4 vCPUs (AMD EPYC).", "The learned potential PET-MAD, search for soft phonons and shears in small supercells, with nothing relaxed (5-atom unit cell, 18 irreducible q-points): 36 s on 4 vCPUs (AMD EPYC).", "The learned potential PET-OMat, search for soft phonons and shears in small supercells, with nothing relaxed (5-atom unit cell, 18 irreducible q-points): 32 s on 4 vCPUs (AMD EPYC).", "r²SCAN single point, 104 runs: from 17 s (20 atoms, 84 k-points) to 99 s (20 atoms, 96 k-points) on 16 vCPUs, summing to 77 min.", "r²SCAN single point, 15 runs (5 atoms, 972 k-points): 7 to 12 s each on 4 vCPUs (AMD EPYC), summing to 2.2 min.", "Together these used 21 vCPU-hours."]}}